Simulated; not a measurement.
{"formula": "PtAuZn2", "space_group": "P4/mmm", "property": "orbital make-up of the electronic states", "method": {"name": "r²SCAN, with Löwdin's projections of the states", "program": "our DFT code", "known_error": "In our tests on 61 crystals, our DFT code and VASP agreed within 0.05 eV on a centre and 1 point on a share nine times in ten, but another choice of orbitals often changes a share by 10 to 60% of itself, and typically moves a centre by 0.1 eV, or by 0.3 for an early metal's d and 0.7 for a metal's p."}, "notes": ["Our DFT code projects the states on free atoms' orbitals, made orthogonal by Löwdin's method, and our own script averages over energy, so counts and shares are approximate.", "A shell's centre is the mean energy of the middle 80% of its filled states, over all its element's atoms, and its marks are the means around their 10% and 90% points. Its count includes its share of the bonds, so a formally empty shell has one too.", "In our tests against measurement (in arXiv:1505.05245 and arXiv:2007.11150), r²SCAN put the d states of Zn and Cd 1.6 to 3.2 eV too high.", "Energies are from the Fermi level, and states are counted down to −12 eV, or −17 for Zn 3d. A shell may have gaps between its marks, so its centre is a mean and needn't be a level. Weight in a distant band can pull a mark far out, and the centre too.", "Densities of states are of both spins, and are converged to about 5%, except beside narrow peaks and in dips. Those at the Fermi level are averaged over about 0.1 eV, so beside a steep edge they take in its tail.", "These states are calculated without spin–orbit coupling, which would split Au 5d and Pt 5d."], "caution": "Some of these results are doubtful; see the notes after them.", "values": {"filled_shells": {"Pt 5d": {"electrons_per_atom": 9.3, "centre_eV": -3.73, "lower_mark_eV": -6.4, "upper_mark_eV": -2.0}, "Au 5d": {"electrons_per_atom": 9.8, "centre_eV": -5.26, "lower_mark_eV": -7.3, "upper_mark_eV": -3.6}, "Zn 3d": {"electrons_per_atom": 10.0, "centre_eV": -7.81, "lower_mark_eV": -8.3, "upper_mark_eV": -6.8}}, "states_at_the_fermi_level_per_eV_per_atom": 0.3, "mean_states_per_eV_per_atom_in_ranges_from_the_fermi_level": {"−1.5 to 0 eV": 0.24, "−0.3 to 0 eV": 0.24, "0 to 0.3 eV": 0.3, "0 to 1.5 eV": 0.28}, "shares_at_the_fermi_level_percent": {"Pt 5d": 23, "Au 5d": 9, "Zn 3d": 1, "the rest": 67}, "states_at_the_fermi_level_per_eV_per_atom_of_its_element": {"Pt 5d": 0.27, "Au 5d": 0.1, "Zn 3d": 0.007}}, "structure": {"cell": {"a": 2.867, "c": 7.265}, "sites": [["Pt", "1a", 0, 0, 0], ["Au", "1b", 0, 0, 0.5], ["Zn", "2h", 0.5, 0.5, 0.2358]], "relaxed_in": "r²SCAN", "starting_structure": "a calculated one from the Alexandria database"}, "ground_state": {"method": "r²SCAN", "program": "our DFT code", "energy_above_hull_meV_per_atom": 15, "magnetic_order": "none"}, "notes_on_the_results": {"notes": ["Within 1.5 eV of the Fermi level the density of states, per eV and atom and averaged over about 0.1 eV, is highest (0.31) at +0.45 eV. Within 1.5 eV of the Fermi level it is lowest (0.21) at −0.30 eV.", "The rest of the states lies in shells that aren't named, such as most elements' outer s, or in no orbital, as between the atoms. At the Fermi level it is so large that the named shells are a poor description. Most metals' empty p shells aren't projected on, so their neighbours' counts and shares take in part of that weight.", "The remaining notes are on the crystal's structure and ground state.", "Learned potentials relaxed some other structures of this formula and put them higher, and DFT didn't calculate them, so one may still be lower."]}, "run_times": {"this_property": ["Our DFT code, r²SCAN single point with density of states (4 atoms, 720 k-points, 4,761-point k-mesh for the density of states): 21 s on 4 vCPUs (AMD EPYC)."]}}